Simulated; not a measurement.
{"formula": "La16Al13", "space_group": "P-62m", "property": "optical response and colour of a metal", "method": {"name": "r²SCAN", "program": "dft", "known_error": "In our tests on 21 metals, its reflectance near 633 nm missed the measured one by 4 percentage points in the median, but by 19 to 28 in copper, TiN and AuAl₂, and in an earlier test by 38 in VN."}, "notes": ["The spectrum is that of independent particles, without local fields or spin–orbit coupling. The free electrons' damping isn't calculated, but taken as 0.1 eV. The transitions between bands are smeared by 0.1 eV, and their lifetimes, which would smooth peaks and dips, are left out.", "r²SCAN misplaces the f levels of La, so the transitions from or to them are unreliable."], "caution": "Some of these results are doubtful; see the notes after them.", "structure": {"cell": {"a": 9.184, "c": 11.231}, "sites": [["La", "3f", 0.263, 0, 0], ["La", "3g", 0.7712, 0, 0.5], ["La", "4h", "1/3", "2/3", 0.3364], ["La", "6i", 0.6116, 0, 0.1643], ["Al", "2c", "1/3", "2/3", 0], ["Al", "2e", 0, 0, 0.2371], ["Al", "3g", 0.4206, 0, 0.5], ["Al", "6i", 0.2849, 0, 0.2907]], "relaxed_in": "r²SCAN", "starting_structure": "a measured one from the Crystallography Open Database"}, "values": {"unscreened_plasma_energy_of_free_electrons_eV": null, "reflectance_percent": null, "colour_CIELAB": null}, "ground_state": {"method": "r²SCAN", "program": "dft", "energy_above_hull_meV_per_atom": 5, "magnetic_order": "ferrimagnetic", "kind_of_order_is_decided_in_this_method": false}, "notes_on_the_results": {"notes": ["The DFT code's run for the spectrum lost most of the crystal's weak moments, so these figures aren't those of its magnetic state. They aren't given as values.", "The free electrons' plasma energy is 1.17 eV (1.0 across c and 1.5 along c). The plasmon is given for light polarised along c, where the crystal conducts best. With the transitions between bands, the lowest plasmon lies at 11.95 eV, where that polarisation's ε₁ rises through zero and ε₂, with the free electrons' part, is 0.25.", "The transitions between bands give a mean ε₂ of 83 at 0.5 eV, 44 at 1 eV, 23 at 2 eV, 11 at 3 eV and 5.8 at 5 eV. For light polarised along c, their ε₂ is already over 1 at 0.3 eV, the lowest energy that is looked at, so no onset is given. A clear window, in which it stays under 1 just above the plasmon, is looked for only where the plasmon lies under 5 eV.", "At 633 nm (1.96 eV) the mean ε is −7.4 + 24i, so that −ε₁/ε₂ is 0.31, and a flat surface reflects 63%, as a mean over polarisations. By axis it reflects 61% across c and 65% along c, a contrast of 4 points.", "It reflects 62% at 450 nm, 61% at 550 nm and 63% at 650 nm. In daylight that is a lightness L* of 83, with a* = 1 (red is positive and green negative) and b* = 0 (yellow is positive and blue negative), for a chroma of 1.", "An opaque piece absorbs 37% of sunlight (AM1.5G), and a free film 10 nm thick, with its ε averaged over directions, would pass 20% of daylight.", "A sphere of it in water, far smaller than the wavelength, has a cross-section for absorption, in μm² for each μm³, of 15 from 400 to 700 nm and 4.0 from 700 to 1350 nm, as means over photon energy. It has no strong, clear peak between 0.5 and 5 eV, but rises to 88 by 5 eV. The sphere's plasmon needs ε₁ near −3.5 and a small ε₂.", "From 800 to 2500 nm the transitions between bands give a mean ε₂ of 49. Within that range their ε₂ is 83 at 0.5 eV, 56 at 0.75 eV, 44 at 1 eV, 41 at 1.25 eV and 35 at 1.5 eV.", "From 0.84 eV to 1.02 eV, ε₁ is negative for one polarisation and positive for another, and that is the widest of several such stretches. But to count as hyperbolic it has to be larger in size than ε₂ in both, and no such range is 0.05 eV wide. Within that stretch it comes nearest at 0.92 eV, where ε is −1.4 + 46i across c and 12 + 50i along c.", "The remaining notes are on the crystal's structure and ground state.", "The magnetic order is undecided, since the lowest states are too close to rank with confidence. DFT often gives a metal weak moments that the real one lacks, so this one's may not be real."]}, "run_times": {"this_property": ["r²SCAN single point with independent-particle optics (29 atoms, 180 k-points, 414 empty bands, spin-polarised): 5.0 h on 16 vCPUs (AMD EPYC)."]}}